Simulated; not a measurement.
{"formula": "Mo3Te4Se2", "space_group": "P3m1", "property": "piezoelectric response", "method": {"name": "r²SCAN+rVV10, from the Berry phases and stresses of strained cells, the Born charges and the vibrations at Γ, at 0 K, with the response to a field in r²SCAN", "program": "dft", "known_error": "In our tests of r²SCAN on three crystals like wurtzite, d₃₃ was 2 to 20% from the measured one, and a soft crystal's coefficients, or those whose electrons' and atoms' parts largely cancel, can be much further off."}, "notes": ["The coefficients are the independent ones of one domain, in Voigt's notation, with x along a and y in the plane of a and b. e is for a held strain, and d for a free crystal. Both change sign in the inverted crystal.", "The values leave out spin–orbit coupling."], "caution": "Some of these results are doubtful; see the notes after them.", "values": {"largest_longitudinal_e_C_per_m2": null, "largest_longitudinal_d_pC_per_N": null, "largest_shear_d_pC_per_N": null, "size_of_hydrostatic_d_pC_per_N": null, "largest_longitudinal_g_mV_m_per_N": null, "largest_thickness_coupling_k2_percent": null, "largest_shear_thickness_coupling_k2_percent": null, "largest_clamped_film_e31f_C_per_m2": null, "largest_harvesting_figure_GPa": null, "e_C_per_m2": null, "d_pC_per_N": null}, "structure": {"cell": {"a": 3.457, "c": 21.417}, "sites": [["Mo", "1a", 0, 0, 0], ["Mo", "1a", 0, 0, 0.3479], ["Mo", "1b", "1/3", "2/3", 0.6648], ["Te", "1a", 0, 0, 0.5795], ["Te", "1a", 0, 0, 0.7501], ["Te", "1b", "1/3", "2/3", 0.0853], ["Te", "1b", "1/3", "2/3", 0.9147], ["Se", "1b", "1/3", "2/3", 0.2728], ["Se", "1b", "1/3", "2/3", 0.4232]], "relaxed_in": "r²SCAN+rVV10", "starting_structure": "a calculated one from the Alexandria database"}, "ground_state": {"method": "r²SCAN+rVV10", "program": "dft", "energy_above_hull_meV_per_atom": 38, "magnetic_order": "none"}, "notes_on_the_results": {"notes": ["Those differ slightly, which adds to the error of any difference between the runs, and can by itself fail a check.", "No reliable coefficients were found. With the atoms free, the lowest eigenvalue of the elastic constants, which counts a shear's constant twice, is −174.6 GPa, and still −13.4 GPa with the vibrations and strains stiffened by their likely error, so in this method the structure is mechanically unstable. The lowest eigenvalue belongs to the strain ε₄, with x along a and y in the plane of a and b. What the strained cells gave in r²SCAN+rVV10 follows. Those numbers are for a cell that is held in this shape, and don't count as results. Elastic constants, with the atoms free and no field: C₁₁ = 142, C₁₂ = 33.4, C₁₃ = 9.0, C₃₃ = 39.7, C₄₄ = −87.3 and C₁₄ = −0.7 GPa. Piezoelectric stress coefficients, with x along a and y in the plane of a and b: e₁₅ = 0.02, e₂₂ = −0.17, e₃₁ = 0.00 and e₃₃ = 0.01 C/m².", "The lowest vibration at Γ, at 6 cm⁻¹, is too near zero to tell whether the crystal would distort.", "The remaining notes are on the crystal's structure and ground state.", "In r²SCAN+rVV10, a gap as narrow as this crystal's is often half the real one, or less."]}, "run_times": {"this_property": ["r²SCAN+rVV10 finite-difference Γ-point phonons with their ground state (9 atoms, 225 k-points): 3.5 min on 16 vCPUs (Intel Xeon).", "r²SCAN DFPT permittivity and Born charges with their ground state (9 atoms, 225 k-points, further k-points of its own for the field's response): 86 s on 16 vCPUs (AMD EPYC).", "r²SCAN+rVV10 single point with Berry-phase polarisation, 4 runs (9 atoms, 507 k-points): 29 to 63 s each on 16 vCPUs (Intel Xeon), summing to 3.1 min.", "r²SCAN+rVV10 single point with Berry-phase polarisation (9 atoms, 507 k-points): 68 s on 16 vCPUs (AMD EPYC).", "Together these used 2.5 vCPU-hours."]}}